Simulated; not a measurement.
{"material": "amorphous SiO₂/largely crystalline HfO₂ with an oxide layer of Tl, at 3.6×10¹⁴ cations/cm²", "family": "thinner and thicker dipole layers between amorphous silica and largely crystalline hafnia", "design": {"dopant": "Tl", "codopant": null, "share": 50, "cations": 4}, "added_cations_1e14_per_cm2": {"Tl": 3.63}, "method": "Learned potentials made this structure. NEP89 quenched the two films, and PET-MAD relaxed them, and then, with every mass set to 25 u, melted the middle of the stack at 5000 K, held it at 3200 K for 4.5 ps, cooled it to 1400 K in 9 ps and then to 100 K, and relaxed it. r²SCAN at 500 eV (PAW, Γ point, dipole correction) then relaxed it for up to 12 steps, towards 0.12 eV/Å. Atoms tagged 0 stayed where the potentials put them, and those tagged 2 moved as one body. The undoped stacks' and crystalline oxides' values were calculated beforehand in the DFT code, with the same PAW files. A threshold shift is the vacuum step of a blank, which is the same stack with a layer of HfO₂, less this stack's. The blank's layer has as many cations as this one. What HSE06 adds to the blank is taken from a blank with eight. No cell was tested for whether bonds still join the silica to the hafnia.", "check_against_measurements": "At this dose the method failed its check. With La, Al and Y, mean shifts from the blank were 0.165 V off, where predicting no shift gives 0.166, though the three came out in the measured order. From the stack with no layer, which wasn't the check's zero, they were 0.05 V off. The measured values were interpolated or scaled from other doses, and the other elements and quantities are unchecked at this one. No measured shift was compared for Tl.", "limits": "There is no silicon channel, gate metal or fixed charge, and the layer was put at the interface by hand. The potentials have no explicit long-range electrostatics. PET-MAD's energies favour large dipoles more than r²SCAN's do, so it probably exaggerates differences between layers. The slab's free faces can set its gap. The melt's height is fixed by an assumed volume for each oxide, which the added thickness mostly repeats.", "note": "This is one small glass. Its step scatters from glass to glass by 0.6 to 1.2 V, depending on the layer, so only the mean of many is a prediction. A state's shares are as the DFT code divides it among the atoms, and another division would give other shares.", "zero_of_the_shifts": "The blank only adds HfO₂ to HfO₂, which should shift nothing, yet its vacuum step lies 0.21 ± 0.05 V from that of the stack with no layer, for an unknown cause. So the zero of these shifts is unsure by about that much, and those from the blank were mostly more negative than the measured ones.", "threshold_shift_of_all_cells_V": {"mean": -0.675, "standard_error": 0.078, "cells": 127, "mean_from_the_stack_with_no_layer": -0.463}, "r2SCAN": {"vacuum_step_hafnia_less_silica_eV": -1.107, "slab_gap_eV": 3.468, "highest_filled_state_shares": {"O": 0.53, "Si": 0.02, "Hf": 0.02, "Tl": 0.42}, "lowest_empty_state_shares": {"O": 0.38, "Si": 0.02, "Hf": 0.31, "Tl": 0.3}, "threshold_shift_V": -0.736, "largest_force_left_eV_per_angstrom": 0.275, "dopants": {"Tl": {"effective_coordination_number": 3.5, "oxygen_bond_angstrom": 2.536, "share_of_its_oxygens_on_Si": 0.69, "share_of_its_oxygens_on_Hf": 0.38}}, "Si_O_Si_bridges": 46, "oxygens_on_one_Si": 4, "O_O_bonds": 0}, "structure_from_the_learned_potentials": {"cell_angstrom": [10.5, 10.5, 28.0], "elements": "O Si O Si O O O Si Si Si Si O O O O O O O Si O O O O O O O O Si Si O O O Si Si Si Si O O O O O Si O Si Si O O Si O O O Si Si Si O O Si O O O O O O O O O O Si Si O O Si O O O Hf Hf O O O O Hf Hf O O Hf O O O Hf Hf O Hf O O O O O O Hf Hf Hf O Hf Hf O O O O O O O O O Hf Hf Hf O O O O Hf Hf O O O Hf O O Hf O Hf Hf O Hf O O O O Hf O O O O Tl O Tl Tl O Tl", "tags": "000111001000100001110011001000101100001100001110000111111100111110111110122111221122221221111121112222111211111111122221222222111121212122122222111111", "positions_angstrom": [[5.39, 8.342, 5.868], [2.246, 3.444, 5.952], [2.34, 6.485, 7.936], [2.246, 9.746, 12.941], [9.156, 5.381, 10.7], [5.99, 9.639, 12.795], [1.194, 2.421, 5.235], [0.856, 8.887, 6.451], [7.807, 4.735, 10.065], [4.861, 2.137, 6.567], [2.404, 6.354, 6.307], [0.125, 1.775, 7.56], [9.68, 9.262, 10.412], [1.341, 10.381, 6.013], [5.27, 7.155, 8.184], [6.27, 3.005, 6.579], [5.158, 4.375, 8.427], [3.325, 3.841, 10.248], [1.456, 1.436, 11.207], [4.353, 6.359, 11.58], [3.773, 2.955, 5.66], [7.704, 4.504, 8.463], [8.615, 10.004, 12.735], [3.105, 4.582, 13.072], [3.962, 6.274, 5.938], [1.108, 8.76, 8.048], [2.528, 7.846, 10.169], [6.443, 4.4, 7.432], [5.823, 9.786, 6.482], [7.312, 9.922, 5.893], [7.401, 10.497, 10.5], [1.628, 7.661, 5.712], [5.788, 5.66, 11.99], [6.416, 2.794, 11.534], [0.986, 2.712, 8.54], [5.941, 8.342, 9.04], [6.418, 5.698, 6.439], [5.719, 9.681, 8.111], [2.504, 0.312, 11.708], [0.686, 9.199, 12.671], [4.353, 1.982, 8.118], [0.433, 1.247, 6.056], [5.031, 0.62, 6.008], [8.786, 10.09, 6.446], [9.985, 9.958, 11.868], [5.065, 8.543, 10.382], [3.271, 8.496, 12.534], [1.553, 7.498, 8.95], [9.752, 8.802, 6.183], [9.444, 0.815, 5.594], [1.853, 4.984, 5.617], [2.494, 4.153, 11.666], [0.147, 5.251, 10.104], [3.829, 7.831, 11.136], [10.449, 0.973, 11.546], [1.71, 2.776, 12.032], [7.128, 10.495, 12.147], [5.394, 2.359, 10.366], [0.121, 3.906, 9.187], [8.699, 10.322, 8.061], [7.544, 8.221, 9.245], [6.626, 5.71, 10.576], [5.734, 4.043, 12.338], [0.25, 6.668, 9.357], [1.632, 1.722, 9.632], [2.088, 3.343, 7.551], [1.307, 5.212, 11.221], [8.362, 9.622, 9.507], [4.475, 3.148, 9.287], [7.76, 3.3, 10.799], [6.804, 1.579, 12.507], [5.295, 6.881, 6.582], [8.837, 7.521, 18.881], [7.818, 0.523, 22.761], [7.49, 9.273, 20.948], [4.704, 5.754, 18.603], [7.387, 0.536, 17.526], [0.862, 7.508, 19.066], [10.259, 0.528, 22.71], [4.961, 9.279, 20.752], [3.298, 9.208, 17.078], [2.121, 3.994, 17.481], [1.128, 4.022, 21.237], [2.567, 4.021, 22.763], [5.008, 7.527, 22.71], [8.964, 5.773, 22.337], [8.845, 4.028, 18.887], [7.818, 4.022, 22.765], [2.241, 2.272, 20.949], [9.985, 2.266, 18.587], [7.373, 7.529, 17.496], [0.846, 2.28, 17.096], [7.378, 4.03, 17.506], [3.568, 0.517, 18.795], [2.568, 0.522, 22.763], [8.531, 2.277, 17.078], [8.525, 9.286, 17.078], [8.848, 0.527, 18.908], [7.49, 2.274, 20.95], [3.712, 5.772, 22.338], [3.713, 9.271, 22.337], [6.378, 4.024, 21.238], [0.84, 5.734, 17.114], [9.962, 5.771, 18.59], [9.976, 9.273, 18.589], [2.24, 9.273, 20.948], [3.582, 3.994, 18.88], [6.109, 7.528, 19.077], [6.094, 5.77, 17.147], [0.865, 4.009, 19.077], [0.888, 0.511, 19.014], [6.112, 4.02, 19.083], [6.092, 9.313, 17.164], [3.292, 5.735, 17.051], [4.697, 2.255, 18.58], [1.127, 0.523, 21.237], [8.964, 2.273, 22.338], [10.259, 4.028, 22.707], [10.213, 2.28, 20.753], [8.532, 5.781, 17.053], [7.819, 7.522, 22.762], [1.128, 7.523, 21.235], [8.963, 9.272, 22.337], [2.568, 7.521, 22.761], [10.212, 9.282, 20.751], [10.212, 5.782, 20.751], [4.689, 9.262, 18.608], [0.84, 9.227, 17.107], [6.103, 0.548, 19.094], [2.127, 7.502, 17.47], [2.24, 5.771, 20.948], [2.122, 0.468, 17.344], [6.378, 7.523, 21.237], [3.297, 2.275, 16.995], [6.377, 0.522, 21.236], [6.086, 2.278, 17.113], [7.491, 5.772, 20.951], [10.259, 7.528, 22.708], [3.579, 7.49, 18.89], [3.713, 2.272, 22.339], [4.963, 2.278, 20.754], [5.008, 4.027, 22.71], [5.009, 0.524, 22.709], [4.962, 5.781, 20.753], [5.315, 8.263, 14.468], [6.516, 6.444, 13.169], [4.098, 1.857, 14.125], [2.346, 6.363, 14.229], [2.525, 10.328, 14.385], [8.823, 6.789, 13.218]]}, "structure_after_r2SCAN": {"cell_angstrom": [10.5, 10.5, 28.0], "elements": "O Si O Si O O O Si Si Si Si O O O O O O O Si O O O O O O O O Si Si O O O Si Si Si Si O O O O O Si O Si Si O O Si O O O Si Si Si O O Si O O O O O O O O O O Si Si O O Si O O O Hf Hf O O O O Hf Hf O O Hf O O O Hf Hf O Hf O O O O O O Hf Hf Hf O Hf Hf O O O O O O O O O Hf Hf Hf O O O O Hf Hf O O O Hf O O Hf O Hf Hf O Hf O O O O Hf O O O O Tl O Tl Tl O Tl", "tags": "000111001000100001110011001000101100001100001110000111111100111110111110122111221122221221111121112222111211111111122221222222111121212122122222111111", "positions_angstrom": [[5.39, 8.342, 5.868], [2.246, 3.444, 5.952], [2.34, 6.485, 7.936], [2.114, 9.673, 12.956], [9.173, 5.382, 10.709], [5.875, 9.808, 12.88], [1.194, 2.421, 5.235], [0.856, 8.887, 6.451], [7.836, 4.74, 10.05], [4.861, 2.137, 6.567], [2.404, 6.354, 6.307], [0.125, 1.775, 7.56], [9.654, 9.236, 10.386], [1.341, 10.381, 6.013], [5.27, 7.155, 8.184], [6.27, 3.005, 6.579], [5.158, 4.375, 8.427], [3.242, 3.752, 10.13], [1.31, 1.427, 11.227], [4.467, 6.429, 11.708], [3.773, 2.955, 5.66], [7.704, 4.504, 8.463], [8.532, 9.895, 12.734], [3.254, 4.389, 12.864], [3.962, 6.274, 5.938], [1.108, 8.76, 8.048], [2.565, 7.784, 10.155], [6.443, 4.4, 7.432], [5.823, 9.786, 6.482], [7.312, 9.922, 5.893], [7.366, 10.463, 10.504], [1.628, 7.661, 5.712], [5.937, 5.696, 12.005], [6.489, 2.828, 11.535], [0.986, 2.712, 8.54], [5.941, 8.342, 9.04], [6.418, 5.698, 6.439], [5.719, 9.681, 8.111], [2.367, 0.37, 11.861], [0.59, 9.113, 12.644], [4.353, 1.982, 8.118], [0.433, 1.247, 6.056], [5.031, 0.62, 6.008], [8.786, 10.09, 6.446], [9.893, 9.888, 11.862], [5.075, 8.551, 10.386], [3.199, 8.541, 12.467], [1.553, 7.498, 8.95], [9.752, 8.802, 6.183], [9.444, 0.815, 5.594], [1.853, 4.984, 5.617], [2.46, 4.065, 11.547], [0.155, 5.26, 10.093], [3.848, 7.832, 11.143], [10.325, 0.922, 11.588], [1.489, 2.83, 11.953], [7.09, 10.493, 12.154], [5.394, 2.424, 10.418], [0.121, 3.906, 9.187], [8.699, 10.322, 8.061], [7.539, 8.21, 9.227], [6.622, 5.692, 10.518], [5.909, 4.088, 12.395], [0.242, 6.679, 9.349], [1.541, 1.664, 9.648], [2.088, 3.343, 7.551], [1.356, 5.241, 11.177], [8.342, 9.614, 9.493], [4.491, 3.137, 9.272], [7.811, 3.288, 10.746], [6.918, 1.607, 12.485], [5.295, 6.881, 6.582], [8.802, 6.733, 18.274], [7.776, -0.266, 22.136], [7.448, 8.484, 20.323], [4.684, 4.984, 17.985], [7.372, -0.247, 16.89], [0.806, 6.738, 18.473], [10.217, -0.261, 22.086], [4.92, 8.491, 20.127], [3.286, 8.4, 16.48], [2.102, 3.239, 16.888], [1.086, 3.234, 20.612], [2.525, 3.233, 22.138], [4.967, 6.739, 22.085], [8.922, 4.985, 21.712], [8.81, 3.247, 18.251], [7.776, 3.234, 22.141], [2.199, 1.484, 20.324], [9.968, 1.469, 17.964], [7.36, 6.728, 16.917], [0.835, 1.536, 16.485], [7.365, 3.241, 16.867], [3.544, -0.232, 18.093], [2.526, -0.266, 22.138], [8.519, 1.483, 16.462], [8.508, 8.481, 16.435], [8.797, -0.267, 18.279], [7.448, 1.486, 20.325], [3.671, 4.984, 21.713], [3.672, 8.483, 21.712], [6.336, 3.236, 20.613], [0.822, 4.973, 16.519], [9.931, 4.984, 17.976], [9.954, 8.506, 17.966], [2.198, 8.484, 20.324], [3.549, 3.238, 18.285], [6.079, 6.732, 18.464], [6.081, 4.99, 16.531], [0.823, 3.234, 18.466], [0.827, -0.269, 18.363], [6.089, 3.224, 18.444], [6.071, 8.519, 16.569], [3.28, 4.985, 16.444], [4.673, 1.492, 17.95], [1.085, -0.265, 20.613], [8.922, 1.485, 21.714], [10.217, 3.24, 22.082], [10.171, 1.492, 20.128], [8.528, 5.006, 16.411], [7.777, 6.734, 22.138], [1.086, 6.735, 20.61], [8.922, 8.484, 21.712], [2.526, 6.733, 22.136], [10.17, 8.494, 20.126], [10.17, 4.993, 20.127], [4.646, 8.506, 18.008], [0.813, 8.431, 16.488], [6.074, -0.225, 18.459], [2.098, 6.745, 16.922], [2.198, 4.983, 20.324], [2.096, -0.281, 16.583], [6.336, 6.735, 20.612], [3.305, 1.584, 16.366], [6.335, -0.266, 20.612], [6.058, 1.492, 16.458], [7.449, 4.984, 20.326], [10.217, 6.74, 22.083], [3.555, 6.717, 18.32], [3.671, 1.484, 21.714], [4.921, 1.49, 20.13], [4.966, 3.239, 22.085], [4.967, -0.264, 22.084], [4.92, 4.993, 20.128], [5.187, 7.966, 14.227], [6.818, 6.472, 13.087], [4.388, 1.62, 13.966], [2.435, 6.072, 14.019], [2.301, 10.116, 14.474], [9.156, 6.518, 13.395]]}, "run_times": ["melt and quench of 2 cells with the learned potential PET-MAD, 64 runs (150 atoms): 1,851 to 4,333 s each on 4 vCPUs (AMD EPYC, Intel Xeon).", "r²SCAN relaxation, 127 runs (150 atoms): 107 to 1,980 s each on 16 vCPUs (AMD EPYC, Intel Xeon).", "HSE06 single point, 4 runs (150 atoms): 478 to 861 s each on 16 vCPUs (AMD EPYC, Intel Xeon)."]}